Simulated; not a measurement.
{"formula": "Pd3AuB", "space_group": "Amm2", "property": "electric field gradients and quadrupole couplings", "method": {"name": "r²SCAN", "program": "our DFT code", "known_error": "These runs use's own PAW data, which differ from the ground state's."}, "notes": ["The gradients are for atoms at rest. Vzz is the tensor's principal value of largest size. A coupling is the size of eQVzz/h, for the isotope's tabulated quadrupole moment Q (Stone, IAEA, INDC(NDS)-0833, 2021). A site's number counts its element's sites in the structure's order.", "Spin–orbit coupling is left out, which can move the gradients at and beside Au. In our tests it moved some heavy elements' by next to nothing, and Bi's in Bi₂Se₃ by over half."], "caution": "Some of these results are doubtful; see the notes after them.", "values": {"sites": {"Pd1": {"Vzz_1e21_V_per_m2": 7.81, "asymmetry": 0.05, "isotope": "105Pd", "quadrupole_coupling_size_MHz": 125, "highest_NQR_line_MHz": 37.4}, "Pd2": {"Vzz_1e21_V_per_m2": 3.37, "asymmetry": 0.56, "isotope": "105Pd", "quadrupole_coupling_size_MHz": 53.8, "highest_NQR_line_MHz": 15.3}, "Au": {"Vzz_1e21_V_per_m2": 5.28, "asymmetry": 0.6, "Vzz_axis": "along a", "isotope": "197Au", "quadrupole_coupling_size_MHz": 69.8, "highest_NQR_line_MHz": 36.9}, "B": {"Vzz_1e21_V_per_m2": -0.22, "asymmetry": 0.58, "isotope": "11B", "quadrupole_coupling_size_MHz": 0.214, "highest_NQR_line_MHz": 0.113}}}, "structure": {"cell": {"a": 3.104, "b": 5.723, "c": 7.983}, "sites": [["Pd", "2a", 0, 0, 0], ["Pd", "4e", 0.5, 0.2527, 0.2362], ["Au", "2a", 0, 0, 0.471], ["B", "2a", 0, 0, 0.748]], "relaxed_in": "r²SCAN", "starting_structure": "a calculated one from the Alexandria database"}, "ground_state": {"method": "r²SCAN", "program": "our DFT code", "energy_above_hull_meV_per_atom": 59, "magnetic_order": "none"}, "notes_on_the_results": {"notes": ["By Löwdin's projections in our DFT code, Au's d orbitals hold 9.66 electrons, and dxy + dx²−y² − (dxz + dyz)/2 − dz² is −0.08, with z along the axis of Vzz. These counts move charge from anions to cations, so they compare only between sites with like neighbours, and to about 0.03 electron. A positive imbalance makes Vzz more positive, but uneven p orbitals, which aren't counted, often outweigh it.", "The gradient at Pd1 and Pd2 is what is left of large parts that cancel. In our repeats of gradients over 0.3 × 10²¹ V/m² that passed our other checks, our DFT code's and VASP's sizes differed by over a quarter at 3 of 36 sites of Pd.", "The gradient at Au is less sure than the known error says. Those of linear gold(I) were 11 to 38% too small, and those of square-planar gold(III) up to 1.9 mm/s off, most of all where the measured one is near zero.", "At Pd1, Pd2 and B, a coarser mesh of k-points may change the gradient by up to a quarter, or by 0.04 × 10²¹ V/m² where it is small."]}, "run_times": {"this_property": ["Our DFT code, r²SCAN single point with electric field gradients (5 atoms, 5,488 k-points): 3.0 min on 4 vCPUs (Intel Xeon).", "Our DFT code, r²SCAN single point with electric field gradients on a coarser k-mesh as a check (5 atoms, 2,420 k-points): 51 s on 4 vCPUs (Intel Xeon).", "Our DFT code, r²SCAN single point (5 atoms, 1,300 k-points): 31 s on 4 vCPUs (Intel Xeon).", "Together these used 18 vCPU-minutes."]}}